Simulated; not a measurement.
{"material": "amorphous SiO₂/largely crystalline HfO₂ with an oxide layer of Ag", "family": "dipole layers between amorphous silica and largely crystalline hafnia", "design": {"dopant": "Ag", "codopant": null, "share": 50}, "added_cations_1e14_per_cm2": {"Ag": 7.26}, "method": "Learned potentials made this structure. NEP89 quenched the two films, and PET-MAD relaxed them, and then, with every mass set to 25 u, melted the middle of the stack at 5000 K, held it at 3200 K for 4.5 ps, cooled it to 1400 K in 9 ps and then to 100 K, and relaxed it. r²SCAN at 500 eV (PAW, Γ point, dipole correction) then relaxed it for up to 12 steps, towards 0.12 eV/Å. Atoms tagged 0 stayed where the potentials put them, and those tagged 2 moved as one body. The undoped stacks' and crystalline oxides' values were calculated beforehand in the DFT code, with the same PAW files. A threshold shift is the vacuum step of a blank, which is the same stack with a layer of HfO₂, less this stack's.", "check_against_measurements": "This method missed its check: for six elements, differences between mean shifts were 0.32 V off, where 0.25 was allowed and predicting no change gives 0.44. That supports a large change's direction, and not its size. The other quantities are unchecked. No measured shift was compared for Ag.", "limits": "There is no silicon channel, gate metal or fixed charge, and the layer was put at the interface by hand. The potentials have no explicit long-range electrostatics. PET-MAD's energies favour large dipoles more than r²SCAN's do, so it probably exaggerates differences between layers. The slab's free faces can set its gap. The melt's height is fixed by an assumed volume for each oxide, which the added thickness mostly repeats.", "note": "This is one small glass. Its step scatters from glass to glass by 0.6 to 1.2 V, depending on the layer, so only the mean of many is a prediction. A state's shares are as the DFT code divides it among the atoms, and another division would give other shares.", "zero_of_the_shifts": "The blank only adds HfO₂ to HfO₂, which should shift nothing, yet its vacuum step lies 0.26 ± 0.05 V from that of the stack with no layer, for an unknown cause. So the zero of these shifts is unsure by about that much, and those from the blank were mostly more negative than the measured ones.", "threshold_shift_of_all_cells_V": {"mean": -0.943, "standard_error": 0.082, "cells": 121, "mean_from_the_stack_with_no_layer": -0.669}, "r2SCAN": {"vacuum_step_hafnia_less_silica_eV": -1.256, "slab_gap_eV": 2.195, "highest_filled_state_shares": {"O": 0.42, "Si": 0.01, "Hf": 0.03, "Ag": 0.54}, "lowest_empty_state_shares": {"O": 0.41, "Si": 0.02, "Hf": 0.05, "Ag": 0.52}, "threshold_shift_V": -0.419, "largest_force_left_eV_per_angstrom": 0.083, "dopants": {"Ag": {"effective_coordination_number": 2.66, "oxygen_bond_angstrom": 2.233, "share_of_its_oxygens_on_Si": 0.31, "share_of_its_oxygens_on_Hf": 0.77}}, "Si_O_Si_bridges": 46, "oxygens_on_one_Si": 4, "O_O_bonds": 0}, "structure_from_the_learned_potentials": {"cell_angstrom": [10.5, 10.5, 29.0], "elements": "O O O Si O O O Si Si Si O O O O Si O O O O O O O O O O Si Si O O O Si Si O Si O O Si O O O Si Si Si O Si O O Si O O O O O O O O Si O Si O O Si Si O Si O Si Si O Si O O O Hf O O Hf O O Hf O O O Hf O O Hf Hf Hf O O Hf Hf O O O Hf Hf O O O O O O O Hf O Hf Hf Hf O O O O O O O Hf O O Hf O O Hf O Hf O O O Hf Hf O Hf O O O O O O O O Hf Hf O Ag O Ag Ag O O Ag Ag O Ag Ag Ag", "tags": "100111011010110110000010100110101110001000001010011100100010110000110111221221111112122221112211212222122111121212221111221121111111212112222121111111111111", "positions_angstrom": [[8.832, 10.155, 12.117], [8.244, 7.063, 5.364], [1.873, 1.411, 7.183], [3.063, 4.084, 13.434], [2.624, 5.576, 12.909], [2.373, 6.291, 10.357], [1.326, 9.439, 7.452], [6.833, 6.524, 10.908], [9.928, 2.689, 9.817], [7.905, 9.722, 8.659], [7.653, 1.978, 13.02], [9.821, 8.393, 6.642], [7.986, 7.561, 11.473], [2.178, 2.865, 12.862], [4.308, 3.884, 6.572], [1.777, 0.384, 12.014], [5.831, 3.027, 10.411], [9.495, 9.501, 8.989], [7.973, 9.884, 5.449], [5.726, 4.216, 5.849], [7.394, 2.097, 5.716], [3.8, 10.243, 7.677], [10.261, 1.762, 12.87], [7.485, 3.846, 7.766], [7.331, 5.934, 9.479], [7.238, 3.66, 6.153], [0.405, 1.994, 6.932], [0.847, 2.568, 10.624], [6.457, 5.21, 11.823], [1.698, 5.361, 7.919], [5.069, 8.498, 12.276], [2.68, 9.256, 8.3], [3.895, 4.265, 10.714], [2.453, 9.54, 11.43], [8.863, 1.792, 10.636], [7.784, 0.582, 7.779], [1.443, 4.853, 6.389], [3.001, 4.612, 5.878], [4.667, 3.77, 13.071], [8.394, 4.509, 5.374], [8.338, 4.94, 8.624], [3.43, 1.327, 7.573], [1.965, 6.646, 8.858], [0.536, 7.417, 8.915], [7.685, 9.185, 11.554], [4.382, 4.26, 8.176], [9.339, 4.197, 9.658], [0.031, 8.687, 8.045], [7.431, 8.528, 7.621], [2.274, 9.603, 9.832], [4.036, 9.607, 11.728], [6.441, 9.339, 12.588], [0.649, 3.451, 6.296], [0.347, 5.81, 5.585], [7.162, 9.68, 10.077], [4.195, 2.248, 6.485], [9.213, 5.822, 5.9], [9.158, 5.789, 7.527], [5.301, 4.081, 11.591], [9.852, 1.128, 6.052], [4.598, 7.88, 13.687], [1.17, 1.889, 12.076], [8.248, 0.815, 6.225], [3.086, 7.684, 8.24], [8.273, 8.459, 6.206], [10.147, 2.132, 8.328], [1.723, 6.49, 11.828], [4.453, 3.313, 9.494], [3.798, 1.894, 9.045], [8.836, 1.304, 12.199], [1.935, 8.14, 12.131], [5.455, 7.422, 11.073], [9.232, 1.005, 21.36], [5.308, 9.842, 22.061], [0.531, 5.466, 17.011], [4.034, 2.699, 23.258], [5.507, 6.162, 21.748], [7.736, 1.795, 18.395], [9.498, 7.967, 20.801], [3.201, 10.468, 19.523], [8.608, 5.492, 15.283], [1.134, 9.762, 19.589], [7.317, 5.234, 18.485], [2.927, 7.725, 23.005], [5.764, 10.01, 17.532], [1.14, 4.375, 21.565], [5.401, 2.629, 21.718], [7.861, 0.962, 22.896], [0.47, 6.371, 21.548], [2.653, 4.048, 18.315], [5.009, 3.579, 17.223], [7.867, 9.699, 16.963], [2.687, 4.378, 22.868], [3.488, 9.68, 23.453], [8.834, 3.545, 21.076], [8.506, 8.35, 15.651], [0.069, 2.573, 21.825], [7.779, 3.528, 19.363], [6.107, 8.111, 22.55], [6.956, 5.95, 23.246], [3.894, 4.282, 21.223], [6.422, 4.348, 21.341], [9.46, 3.604, 18.11], [8.821, 9.483, 22.859], [1.233, 8.32, 22.095], [1.265, 8.122, 18.318], [7.221, 8.224, 18.347], [5.854, 1.51, 17.426], [9.946, 6.895, 16.07], [8.082, 7.584, 22.42], [4.95, 9.622, 19.96], [9.23, 2.632, 23.378], [4.948, 6.261, 19.44], [1.556, 2.708, 23.43], [1.658, 6.134, 23.309], [1.211, 0.716, 21.89], [9.523, 10.33, 17.795], [8.376, 6.792, 19.19], [1.509, 6.568, 19.545], [4.973, 7.358, 16.652], [10.319, 9.812, 21.297], [3.961, 7.752, 21.347], [9.792, 5.521, 19.941], [3.013, 2.654, 16.671], [6.245, 0.019, 23.636], [4.454, 4.392, 19.083], [3.687, 1.382, 18.303], [7.231, 0.894, 16.055], [7.216, 6.862, 20.784], [5.162, 8.126, 18.453], [0.684, 4.626, 18.736], [2.954, 4.008, 15.062], [7.994, 4.276, 22.744], [1.145, 2.004, 16.881], [6.524, 0.901, 21.332], [3.168, 8.863, 18.249], [4.35, 1.433, 15.805], [6.755, 2.715, 23.226], [9.386, 6.008, 22.756], [3.911, 0.903, 21.382], [4.112, 5.99, 23.267], [10.119, 1.697, 18.096], [2.787, 1.098, 23.029], [5.695, 2.834, 19.557], [3.888, 5.78, 15.908], [0.208, 6.092, 11.864], [8.194, 3.541, 14.392], [2.598, 7.92, 14.686], [1.152, 8.009, 16.248], [9.775, 7.589, 17.958], [6.573, 7.544, 14.882], [9.529, 5.809, 13.441], [0.559, 2.395, 19.72], [5.807, 1.525, 14.101], [4.634, 9.665, 15.362], [6.608, 4.944, 16.216]]}, "structure_after_r2SCAN": {"cell_angstrom": [10.5, 10.5, 29.0], "elements": "O O O Si O O O Si Si Si O O O O Si O O O O O O O O O O Si Si O O O Si Si O Si O O Si O O O Si Si Si O Si O O Si O O O O O O O O Si O Si O O Si Si O Si O Si Si O Si O O O Hf O O Hf O O Hf O O O Hf O O Hf Hf Hf O O Hf Hf O O O Hf Hf O O O O O O O Hf O Hf Hf Hf O O O O O O O Hf O O Hf O O Hf O Hf O O O Hf Hf O Hf O O O O O O O O Hf Hf O Ag O Ag Ag O O Ag Ag O Ag Ag Ag", "tags": "100111011010110110000010100110101110001000001010011100100010110000110111221221111112122221112211212222122111121212221111221121111111212112222121111111111111", "positions_angstrom": [[8.825, 10.113, 12.106], [8.244, 7.063, 5.364], [1.873, 1.411, 7.183], [3.04, 4.055, 13.423], [2.558, 5.534, 12.899], [2.392, 6.282, 10.346], [1.326, 9.439, 7.452], [6.814, 6.517, 10.873], [9.916, 2.678, 9.815], [7.905, 9.722, 8.659], [7.622, 1.924, 12.975], [9.821, 8.393, 6.642], [7.972, 7.539, 11.451], [2.167, 2.825, 12.856], [4.308, 3.884, 6.572], [1.755, 0.358, 12.005], [5.826, 3.033, 10.412], [9.495, 9.501, 8.989], [7.973, 9.884, 5.449], [5.726, 4.216, 5.849], [7.394, 2.097, 5.716], [3.8, 10.243, 7.677], [10.239, 1.722, 12.861], [7.485, 3.846, 7.766], [7.321, 5.924, 9.456], [7.238, 3.66, 6.153], [0.405, 1.994, 6.932], [0.829, 2.558, 10.631], [6.426, 5.221, 11.806], [1.698, 5.361, 7.919], [5.06, 8.442, 12.24], [2.68, 9.256, 8.3], [3.878, 4.262, 10.699], [2.428, 9.51, 11.432], [8.861, 1.76, 10.62], [7.784, 0.582, 7.779], [1.443, 4.853, 6.389], [3.001, 4.612, 5.878], [4.643, 3.776, 13.054], [8.394, 4.509, 5.374], [8.338, 4.94, 8.624], [3.43, 1.327, 7.573], [1.965, 6.646, 8.858], [0.536, 7.417, 8.915], [7.668, 9.158, 11.54], [4.382, 4.26, 8.176], [9.326, 4.188, 9.664], [0.031, 8.687, 8.045], [7.431, 8.528, 7.621], [2.28, 9.599, 9.832], [4.005, 9.56, 11.759], [6.416, 9.305, 12.559], [0.649, 3.451, 6.296], [0.347, 5.81, 5.585], [7.153, 9.674, 10.07], [4.195, 2.248, 6.485], [9.213, 5.822, 5.9], [9.158, 5.789, 7.527], [5.278, 4.085, 11.584], [9.852, 1.128, 6.052], [4.621, 7.722, 13.606], [1.152, 1.861, 12.073], [8.248, 0.815, 6.225], [3.086, 7.684, 8.24], [8.273, 8.459, 6.206], [10.147, 2.132, 8.328], [1.701, 6.464, 11.798], [4.453, 3.309, 9.492], [3.798, 1.894, 9.045], [8.823, 1.259, 12.174], [1.891, 8.11, 12.111], [5.45, 7.426, 10.99], [9.256, 0.834, 21.283], [5.333, 9.671, 21.984], [0.589, 5.372, 16.947], [4.059, 2.528, 23.181], [5.532, 5.991, 21.671], [7.784, 1.667, 18.324], [9.51, 7.802, 20.726], [3.218, 10.312, 19.45], [8.654, 5.385, 15.203], [1.154, 9.575, 19.513], [7.35, 5.099, 18.4], [2.952, 7.554, 22.928], [5.788, 9.893, 17.499], [1.164, 4.204, 21.488], [5.426, 2.458, 21.641], [7.886, 0.791, 22.819], [0.495, 6.2, 21.471], [2.671, 3.893, 18.261], [5.018, 3.428, 17.165], [7.878, 9.561, 16.903], [2.712, 4.207, 22.79], [3.513, 9.509, 23.376], [8.866, 3.374, 21.001], [8.518, 8.224, 15.58], [0.094, 2.402, 21.748], [7.823, 3.405, 19.286], [6.132, 7.94, 22.473], [6.981, 5.779, 23.168], [3.919, 4.111, 21.145], [6.447, 4.177, 21.264], [9.492, 3.466, 18.024], [8.846, 9.312, 22.781], [1.258, 8.149, 22.018], [1.299, 7.95, 18.242], [7.235, 8.086, 18.292], [5.882, 1.384, 17.381], [9.983, 6.79, 15.992], [8.107, 7.413, 22.342], [4.961, 9.458, 19.888], [9.255, 2.461, 23.301], [4.968, 6.1, 19.347], [1.581, 2.537, 23.353], [1.683, 5.963, 23.232], [1.236, 0.545, 21.813], [9.538, 10.175, 17.738], [8.399, 6.66, 19.118], [1.525, 6.412, 19.487], [5.011, 7.278, 16.561], [10.344, 9.641, 21.22], [3.986, 7.581, 21.27], [9.806, 5.358, 19.852], [3.027, 2.516, 16.61], [6.27, -0.152, 23.559], [4.473, 4.228, 19.016], [3.694, 1.238, 18.245], [7.254, 0.757, 15.997], [7.248, 6.672, 20.714], [5.18, 7.976, 18.386], [0.702, 4.475, 18.649], [2.948, 3.949, 15.048], [8.018, 4.105, 22.666], [1.155, 1.881, 16.794], [6.55, 0.73, 21.254], [3.193, 8.713, 18.172], [4.359, 1.299, 15.741], [6.78, 2.544, 23.149], [9.411, 5.837, 22.678], [3.936, 0.732, 21.305], [4.137, 5.819, 23.19], [10.131, 1.548, 18.006], [2.812, 0.928, 22.952], [5.736, 2.672, 19.479], [3.935, 5.684, 15.851], [0.185, 6.062, 11.762], [8.212, 3.461, 14.318], [2.649, 7.838, 14.64], [1.168, 7.909, 16.149], [9.799, 7.452, 17.884], [6.616, 7.374, 14.776], [9.513, 5.738, 13.325], [0.576, 2.222, 19.636], [5.826, 1.412, 14.076], [4.704, 9.542, 15.315], [6.625, 4.818, 16.148]]}, "run_times": ["melt and quench of 2 cells with the learned potential PET-MAD, 64 runs (156 atoms): 2,082 to 5,046 s each on 4 vCPUs (AMD EPYC, Intel Xeon).", "r²SCAN relaxation, 124 runs (156 atoms): 103 to 966 s each on 16 vCPUs (AMD EPYC, Intel Xeon).", "HSE06 single point, 4 runs (156 atoms): 426 to 676 s each on 16 vCPUs (AMD EPYC, Intel Xeon)."]}